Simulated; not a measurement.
{"formula": "Bi2Se3", "space_group": "R-3m", "property": "relaxed structure and ground state", "method": {"name": "SCAN", "program": "VASP 6.6.1", "in_general": "The crystal is relaxed with density functional theory in VASP, a plane-wave PAW code, using SCAN, a meta-GGA functional, with spin. DFT starts from a learned potential's guess (PET-MAD or PET-OMat) where that lies near the starting structure, and from the starting structure too where the guess goes far. A few collinear magnetic orders are tried wherever a moment survives, and the relaxation keeps the starting symmetry unless such an order lowers it. All this is at 0 K, for perfectly ordered crystals, without zero-point energy, spin–orbit coupling, a Hubbard U or long-range dispersion forces. VASP gives the energies, forces and stresses, and our own optimiser moves the atoms and the cell, with the stress corrected for the finite cutoff.", "caveats": ["Spin–orbit coupling, which is left out, may narrow or close this gap. In our tests on 266 insulators with bismuth, pooled over methods from PBE and r²SCAN to hybrids and G₀W₀, it took 0.45 eV off the gap in the median, and up to 1.7."]}, "values": {"volume_Å3_per_atom": 29.68, "density_g_per_cm3": 7.33, "formation_energy_eV_per_atom": -0.313, "band_gap_eV": 0.56, "least_direct_gap_eV": 0.56, "magnetic_order": "none"}, "structure": {"cell": {"a": 4.158, "c": 29.739}, "sites": [["Bi", "6c", 0, 0, 0.3985], ["Se", "3a", 0, 0, 0], ["Se", "6c", 0, 0, 0.2159]], "relaxed_in": "SCAN", "starting_structure": "a measured one from the Crystallography Open Database", "before_relaxation": {"space_group": "R-3m", "cell": {"a": 4.143, "c": 28.636}, "sites": [["Bi", "6c", 0, 0, 0.4008], ["Se", "3a", 0, 0, 0], ["Se", "6c", 0, 0, 0.2117]]}}, "measured": ["Measured at an unlisted temperature: a = 4.143 Å and c = 28.636 Å (Nakajima, Journal of Physics and Chemistry of Solids, 1963; COD 9011965). The relaxed volume is 4.6% larger. In the measured cell, the relaxed fractional coordinates put every atom within 0.12 Å of its measured place."], "notes_on_the_results": {"notes": ["Relaxed Bi₂Se₃: space group R-3m, 5 atoms in the primitive cell, 29.68 Å³ per atom, 7.33 g/cm³", "Neighbours: Bi has 6 Se (3 at 2.86 and 3 at 3.09 Å) [BiSe₆ octahedron, angles 85 to 93°]. Se1 has 6 Bi at 3.09 Å. Se2 has 3 Bi at 2.86 Å.", "The strongest bonds, judged by their lengths, form layers, and the shortest contact between those is Se–Se at 3.78 Å.", "Formation energy: −0.313 eV per atom, from rhombohedral Bi (space group R-3m) and trigonal Se (space group P3_121).", "Magnetism: no moments survive from a start with parallel spins.", "Band gap (SCAN): 0.56 eV, direct, at Γ. Spin–orbit coupling, which is left out, may narrow or close this gap. In our tests on 266 insulators with bismuth, pooled over methods from PBE and r²SCAN to hybrids and G₀W₀, it took 0.45 eV off the gap in the median, and up to 1.7."]}, "run_times": {"this_calculation": ["VASP, SCAN single point (5 atoms, 49 k-points, spin-polarised, light settings): 61 s on 4 vCPUs (Intel Xeon).", "The learned potential PET-OMat, finite-difference Hessian to precondition DFT's relaxation, 2 runs (5 atoms): 8 to 9 s each on 4 vCPUs (AMD EPYC).", "VASP, SCAN relaxation, 2 runs (5 atoms): 2.6 min (144 k-points, 3 steps) and 3.1 min (100 k-points, 4 steps) on 4 vCPUs (Intel Xeon).", "VASP, SCAN single point with band energies (5 atoms, 144 k-points, bands at 111 k-points): 2.8 min on 4 vCPUs (AMD EPYC).", "Together these used 39 vCPU-minutes."]}}